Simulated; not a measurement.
{"series": "Ions by the loss of I from CHₙFI, in the gas", "what_changes": "the number of H ligands, n", "about": "These values are gathered from the members' own records, and the series may have further members that aren't given here. A pair of members is compared in the methods that have both. The methods disagree on it if two put it in opposite orders, each by more than any stated margin, and it's otherwise too close to tell if one is within that margin. Signs are counted likewise. A percentage is null where the mean size is within the margin. Agreement between methods doesn't show that they're right.", "quantities": [{"quantity": "the threshold at 0 K of dissociative attachment, with the electron on what is lost, in eV", "methods_and_checks": ["A threshold is the least energy that an electron has to bring for the parts at rest, with no barrier or resonance calculated, and a negative one means that the step gives out energy. Single points in PySCF, in a triple-zeta basis with diffuse functions (quadruple zeta for CCSD(T)), on ωB97X-D3(BJ) structures, with a shared spin–orbit shift and, unless the value is vertical, zero-point energy. A member may never have been made. Each ion has the lowest form that any start reached. Other isomers weren't searched for, and may lie lower. Thresholds of attachment aren't checked against measurements."], "members": [{"member": "e⁻ + CFI → CF + I⁻", "ωB97M-V": -1.07, "PBE0-D3(BJ)": -0.94, "r²SCAN-D4": -0.9, "B2GP-PLYP-D3(BJ)": -1.08, "CCSD(T)": -1.04}, {"member": "e⁻ + CHFI → CHF + I⁻", "ωB97M-V": -0.94, "PBE0-D3(BJ)": -0.51, "r²SCAN-D4": -0.58, "B2GP-PLYP-D3(BJ)": -0.75, "CCSD(T)": -0.93}, {"member": "e⁻ + CH2FI → CH2F + I⁻", "ωB97M-V": -0.72, "PBE0-D3(BJ)": -0.72, "r²SCAN-D4": -0.85, "B2GP-PLYP-D3(BJ)": -0.74, "CCSD(T)": -0.72}], "agreement": {"margin": 0.05, "all methods": {"on_each_member's_sign": {"agree": 3, "disagree": 0}, "on_each_pair's_order": {"agree": 1, "disagree": 1, "too_close_to_tell": 1}}, "PBE0-D3(BJ) against ωB97M-V": {"on_each_member's_sign": {"agree": 3, "disagree": 0}, "on_each_pair's_order": {"agree": 2, "disagree": 1}, "mean_difference": 0.187, "mean_absolute_difference_as_percent_of_the_mean_size": 20.5, "mean_absolute_difference_in_changes_between_members_as_percent_of_their_mean_size": 122.9}, "r²SCAN-D4 against ωB97M-V": {"on_each_member's_sign": {"agree": 3, "disagree": 0}, "on_each_pair's_order": {"agree": 1, "disagree": 1, "too_close_to_tell": 1}, "mean_difference": 0.133, "mean_absolute_difference_as_percent_of_the_mean_size": 24.2, "mean_absolute_difference_in_changes_between_members_as_percent_of_their_mean_size": 140.0}, "B2GP-PLYP-D3(BJ) against ωB97M-V": {"on_each_member's_sign": {"agree": 3, "disagree": 0}, "on_each_pair's_order": {"agree": 2, "disagree": 0, "too_close_to_tell": 1}, "mean_difference": 0.0533, "mean_absolute_difference_as_percent_of_the_mean_size": 8.1, "mean_absolute_difference_in_changes_between_members_as_percent_of_their_mean_size": 60.0}, "CCSD(T) against ωB97M-V": {"on_each_member's_sign": {"agree": 3, "disagree": 0}, "on_each_pair's_order": {"agree": 3, "disagree": 0}, "mean_difference": 0.0133, "mean_absolute_difference_as_percent_of_the_mean_size": 1.5, "mean_absolute_difference_in_changes_between_members_as_percent_of_their_mean_size": 8.6}}}, {"quantity": "the threshold at 0 K of dissociative ionisation, in eV", "methods_and_checks": ["A threshold is the least energy that an electron has to bring for the parts at rest, with no barrier or resonance calculated, and a negative one means that the step gives out energy. Single points in PySCF, in a triple-zeta basis with diffuse functions (quadruple zeta for CCSD(T)), on ωB97X-D3(BJ) structures, with a shared spin–orbit shift and, unless the value is vertical, zero-point energy. A member may never have been made. Each ion has the lowest form that any start reached. Other isomers weren't searched for, and may lie lower. The check that follows covers only the members that are marked as within it. On 16 measured thresholds of dissociative ionisation (of halomethanes, three hydrides and three carbonyls), ωB97M-V is off by a mean of 0.25 eV (2.1%), which passes the limit of 3% that was set beforehand, as do its trends."], "members": [{"member": "e⁻ + CFI → CF⁺ + I + 2 e⁻", "note": "It's within the check.", "ωB97M-V": 10.95, "PBE0-D3(BJ)": 11.42, "r²SCAN-D4": 11.55, "B2GP-PLYP-D3(BJ)": 11.07, "CCSD(T)": 10.97}, {"member": "e⁻ + CH2FI → CH2F⁺ + I + 2 e⁻", "note": "It's within the check.", "ωB97M-V": 11.15, "PBE0-D3(BJ)": 11.41, "r²SCAN-D4": 11.41, "B2GP-PLYP-D3(BJ)": 11.19, "CCSD(T)": 11.21}], "agreement": {"margin": 0.05, "all methods": {"on_each_member's_sign": {"agree": 2, "disagree": 0}, "on_each_pair's_order": {"agree": 0, "disagree": 1}}, "PBE0-D3(BJ) against ωB97M-V": {"on_each_member's_sign": {"agree": 2, "disagree": 0}, "on_each_pair's_order": {"agree": 0, "disagree": 0, "too_close_to_tell": 1}, "mean_difference": 0.365, "mean_absolute_difference_as_percent_of_the_mean_size": 3.3, "mean_absolute_difference_in_changes_between_members_as_percent_of_their_mean_size": 105.0}, "r²SCAN-D4 against ωB97M-V": {"on_each_member's_sign": {"agree": 2, "disagree": 0}, "on_each_pair's_order": {"agree": 0, "disagree": 1}, "mean_difference": 0.43, "mean_absolute_difference_as_percent_of_the_mean_size": 3.9, "mean_absolute_difference_in_changes_between_members_as_percent_of_their_mean_size": 170.0}, "B2GP-PLYP-D3(BJ) against ωB97M-V": {"on_each_member's_sign": {"agree": 2, "disagree": 0}, "on_each_pair's_order": {"agree": 1, "disagree": 0}, "mean_difference": 0.08, "mean_absolute_difference_as_percent_of_the_mean_size": 0.7, "mean_absolute_difference_in_changes_between_members_as_percent_of_their_mean_size": 40.0}, "CCSD(T) against ωB97M-V": {"on_each_member's_sign": {"agree": 2, "disagree": 0}, "on_each_pair's_order": {"agree": 1, "disagree": 0}, "mean_difference": 0.04, "mean_absolute_difference_as_percent_of_the_mean_size": 0.4, "mean_absolute_difference_in_changes_between_members_as_percent_of_their_mean_size": 20.0}}}, {"quantity": "the threshold at 0 K of dissociative attachment, with the electron on what remains, in eV", "methods_and_checks": ["A threshold is the least energy that an electron has to bring for the parts at rest, with no barrier or resonance calculated, and a negative one means that the step gives out energy. Single points in PySCF, in a triple-zeta basis with diffuse functions (quadruple zeta for CCSD(T)), on ωB97X-D3(BJ) structures, with a shared spin–orbit shift and, unless the value is vertical, zero-point energy. A member may never have been made. Each ion has the lowest form that any start reached. Other isomers weren't searched for, and may lie lower. Thresholds of attachment aren't checked against measurements."], "members": [{"member": "e⁻ + CFI → CF⁻ + I", "ωB97M-V": 1.4, "PBE0-D3(BJ)": 1.45, "r²SCAN-D4": 1.4, "B2GP-PLYP-D3(BJ)": 1.39, "CCSD(T)": 1.48}, {"member": "e⁻ + CH2FI → CH2F⁻ + I", "ωB97M-V": 1.98, "PBE0-D3(BJ)": 2.23, "r²SCAN-D4": 2.16, "B2GP-PLYP-D3(BJ)": 2.08, "CCSD(T)": 2.03}], "agreement": {"margin": 0.05, "all methods": {"on_each_member's_sign": {"agree": 2, "disagree": 0}, "on_each_pair's_order": {"agree": 1, "disagree": 0}}, "PBE0-D3(BJ) against ωB97M-V": {"on_each_member's_sign": {"agree": 2, "disagree": 0}, "on_each_pair's_order": {"agree": 1, "disagree": 0}, "mean_difference": 0.15, "mean_absolute_difference_as_percent_of_the_mean_size": 8.9, "mean_absolute_difference_in_changes_between_members_as_percent_of_their_mean_size": 34.5}, "r²SCAN-D4 against ωB97M-V": {"on_each_member's_sign": {"agree": 2, "disagree": 0}, "on_each_pair's_order": {"agree": 1, "disagree": 0}, "mean_difference": 0.09, "mean_absolute_difference_as_percent_of_the_mean_size": 5.3, "mean_absolute_difference_in_changes_between_members_as_percent_of_their_mean_size": 31.0}, "B2GP-PLYP-D3(BJ) against ωB97M-V": {"on_each_member's_sign": {"agree": 2, "disagree": 0}, "on_each_pair's_order": {"agree": 1, "disagree": 0}, "mean_difference": 0.045, "mean_absolute_difference_as_percent_of_the_mean_size": 3.3, "mean_absolute_difference_in_changes_between_members_as_percent_of_their_mean_size": 19.0}, "CCSD(T) against ωB97M-V": {"on_each_member's_sign": {"agree": 2, "disagree": 0}, "on_each_pair's_order": {"agree": 1, "disagree": 0}, "mean_difference": 0.065, "mean_absolute_difference_as_percent_of_the_mean_size": 3.8, "mean_absolute_difference_in_changes_between_members_as_percent_of_their_mean_size": 5.2}}}]}